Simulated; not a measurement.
{"formula": "Zn3Te2Se", "space_group": "Cc", "property": "surface energy and band edges", "of": {"face": "(1 0 1)", "terminations": ["Zn, with ZnTe2Se at 0.10 Å beneath it as cut", "Zn, with ZnTe2Se at 0.10 Å beneath it as cut"]}, "method": {"name": "r²SCAN+rVV10 on a slab, with HSE06 for the band edges that are marked so", "program": "dft", "known_error": "In our tests on ten faces, ionisation energies were on average 0.4 eV off in HSE06 and 0.8 in r²SCAN, and up to 1.1 and 1.7 too low (MgO), and seven faces' affinities 0.3 and 0.4 eV off on average, and up to 0.9 and 1.2; the surface energy is untested."}, "notes": ["The cut breaks 5.4 Zn–Te (2.62 to 2.64 Å) and 2.7 Zn–Se (2.46 to 2.48 Å) bonds per nm², for the two new faces together.", "The slab's two sides end in the same planes, but their atoms may lie differently, so its energy and stress are their means, and any pair of numbers has one for each.", "The slab is bare and stoichiometric. A learned potential (PET-OMat) chose its cut and starting positions, from which r²SCAN+rVV10 relaxed it, with its middle held. A reconstruction may have been missed.", "The remaining notes are on the crystal's structure and ground state.", "The gap in r²SCAN+rVV10 is typically 20 to 30% too narrow, by our tests.", "With spin–orbit coupling a gap in r²SCAN+rVV10 is usually too narrow, so it needn't be nearer the real one than the gap without."], "values": {"mean_surface_energy_J_per_m2": 0.46, "ionisation_energy_eV": [5.5, 5.5], "electron_affinity_eV": [3.78, 3.77], "ionisation_energy_hse06_eV": [5.77, 5.76], "electron_affinity_hse06_eV": [3.54, 3.53], "mean_tensile_surface_stress_averaged_over_directions_N_per_m": 0.4, "outer_atoms_move_out_from_slab_middle_A": [{"Zn": -0.6}, {"Zn": -0.54}]}, "structure": {"cell": {"a": 7.269, "b": 12.589, "c": 7.265, "beta": 109.43}, "sites": [["Zn", "4a", 0, 0.0751, 0], ["Zn", "4a", 0.0044, 0.2396, 0.5187], ["Zn", "4a", 0.0268, 0.4165, 0.0199], ["Te", "4a", 0.3847, 0.0846, 0.1374], ["Te", "4a", 0.3854, 0.253, 0.6371], ["Se", "4a", 0.3853, 0.42, 0.1382]], "relaxed_in": "r²SCAN+rVV10", "starting_structure": "a calculated one from the Alexandria database", "slab": {"atoms": 96, "thickness_A": 16.8, "surface_cell": {"a": 11.86, "b": 12.59, "gamma": 90.0}}}, "ground_state": {"method": "r²SCAN+rVV10", "program": "dft", "energy_above_hull_meV_per_atom": 13, "magnetic_order": "none"}, "notes_on_the_results": {"notes": ["The values leave out spin–orbit coupling, which takes the crystal's gap from 1.72 to 1.51 eV, and can move both band edges."]}, "run_times": {"this_property": ["The learned potential PET-OMat, first guess at the structure, which DFT may not use (12 atoms): 8 s on 4 vCPUs (Intel Xeon).", "The learned potential PET-OMat, screening and relaxations of candidate slabs, 4 runs (at most 128 atoms): from 65 s (1 face) to 6.5 min (15 faces) on 16 vCPUs, summing to 11 min.", "r²SCAN+rVV10 single point, 20 runs: from 16 s (24 atoms, 24 k-points) to 9.3 min (192 atoms, 6 k-points, cell with vacuum) on 16 vCPUs (AMD EPYC), summing to 43 min.", "r²SCAN+rVV10 single point, 8 runs: from 12 s (12 atoms, 48 k-points) to 2.5 min (24 atoms, 9 k-points, cell with vacuum) on 4 vCPUs, summing to 5.4 min.", "r²SCAN+rVV10 single point (60 atoms, 4 k-points, cell with vacuum): 4 s on one H100 GPU.", "r²SCAN+rVV10 single point (192 atoms, 15 k-points, cell with vacuum): 14 min on 32 vCPUs (AMD EPYC).", "r²SCAN+rVV10 relaxation in a fixed cell, 3 runs (cell with vacuum, 4 steps): from 4 s (24 atoms, 9 k-points) to 5 s (60 atoms, 4 k-points) on one H100 GPU, summing to 13 s.", "r²SCAN+rVV10 relaxation in a fixed cell, 7 runs (cell with vacuum): from 35 s (36 atoms, 9 k-points, 4 steps) to 13 min (120 atoms, 2 k-points, 22 steps) on 16 vCPUs (AMD EPYC), summing to 32 min.", "r²SCAN+rVV10 single point with band energies, 4 runs (cell with vacuum): from 58 s (36 atoms, 9 k-points, bands at 20 k-points) to 6.5 min (96 atoms, 4 k-points, bands at 14 k-points) on 16 vCPUs (AMD EPYC), summing to 13 min.", "r²SCAN+rVV10 single point with band energies, 2 runs (12 atoms, bands at 1 k-point): 18 s (3×3×3 k-mesh) and 19 s (36 k-points) on 4 vCPUs (AMD EPYC).", "r²SCAN+rVV10 single point with band energies (192 atoms, 6 k-points, bands at 10 k-points, cell with vacuum): 14 min on 32 vCPUs (AMD EPYC).", "HSE06 single point with band energies (12 atoms, 36 k-points, bands at 2 k-points): 41 s on 16 vCPUs (AMD EPYC).", "HSE06 single point, 3 runs (cell with vacuum): from 4.3 min (60 atoms, 1 k-point) to 7.7 min (24 atoms, 4 k-points) on 16 vCPUs (AMD EPYC), summing to 18 min.", "HSE06 single point (60 atoms, 2 k-points, cell with vacuum): 12 min on 32 vCPUs (AMD EPYC).", "HSE06 single point, out of memory (120 atoms, 2 k-points, cell with vacuum): 9 s on 16 vCPUs (AMD EPYC).", "Together these used 53 vCPU-hours and 17 s of an H100.", "These runs were for 6 cuts of its faces together."]}}